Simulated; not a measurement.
{"formula": "BaRu2Sn2B", "space_group": "P4/mmm", "property": "electric field gradients and quadrupole couplings", "method": {"name": "r²SCAN", "program": "dft", "known_error": "In our tests on 74 crystals, 83 quadrupole couplings of various elements lay typically 10% from the measured ones, and within 25% four times in five, though small ones can be far off."}, "notes": ["The gradients are for atoms at rest. Vzz is the tensor's principal value of largest size. A coupling is the size of eQVzz/h, for the isotope's tabulated quadrupole moment Q (Stone, IAEA, INDC(NDS)-0833, 2021).", "Spin–orbit coupling is left out, which can move the gradients at and beside Sn. In our tests it moved some heavy elements' by next to nothing, and Bi's in Bi₂Se₃ by over half."], "caution": "Some of these results are doubtful; see the notes after them.", "values": {"sites": {"Ba": {"Vzz_1e21_V_per_m2": -6.37, "asymmetry": 0.0, "isotope": "137Ba", "quadrupole_coupling_size_MHz": 36.3, "highest_NQR_line_MHz": 18.2}, "Ru": {"Vzz_1e21_V_per_m2": 3.96, "asymmetry": 0.86, "isotope": "101Ru", "quadrupole_coupling_size_MHz": 44.1, "highest_NQR_line_MHz": 11.9}, "Sn": {"Vzz_1e21_V_per_m2": 3.78, "asymmetry": 0.0}, "B": {"Vzz_1e21_V_per_m2": 2.02, "asymmetry": 0.0, "Vzz_axis": "along c", "isotope": "11B", "quadrupole_coupling_size_MHz": 1.98, "highest_NQR_line_MHz": 0.99}}}, "structure": {"cell": {"a": 4.29, "c": 6.687}, "sites": [["Ba", "1a", 0, 0, 0], ["Ru", "2e", 0, 0.5, 0.5], ["Sn", "2h", 0.5, 0.5, 0.2553], ["B", "1b", 0, 0, 0.5]], "relaxed_in": "r²SCAN", "starting_structure": "a calculated one from the Alexandria database"}, "ground_state": {"method": "r²SCAN", "program": "dft", "energy_above_hull_meV_per_atom": 86, "magnetic_order": "none"}, "notes_on_the_results": {"notes": ["By Löwdin's projections, B's p orbital along the axis of Vzz holds 0.57 electrons, and the two across it 0.86 each on average. These counts move charge from anions to cations, so they compare only between sites with like neighbours, and to about 0.03 electron. In our tests such counts followed large changes of a gradient, but not always those of about 10%.", "At Ba, Ru and Sn, a coarser mesh of k-points may change the gradient by up to a quarter, or by 0.04 × 10²¹ V/m² where it is small.", "Where the asymmetry is near 1, Vzz's sign and axis say little."]}, "run_times": {"this_property": ["r²SCAN single point with electric field gradients (6 atoms, 3,136 k-points): 12 s on 16 vCPUs (Intel Xeon).", "r²SCAN single point with electric field gradients (6 atoms, 1,536 k-points): 36 s on 4 vCPUs (Intel Xeon).", "r²SCAN single point (6 atoms, 720 k-points): 23 s on 4 vCPUs (Intel Xeon).", "Together these used 7.1 vCPU-minutes."]}}